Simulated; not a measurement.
{"formula": "Au4SnSb", "space_group": "F-43m", "property": "Mössbauer parameters", "of": {"nucleus": "197Au"}, "method": {"name": "r²SCAN", "program": "dft", "known_error": "Those of linear gold(I) were 11 to 38% too small, and those of square-planar gold(III) up to 1.9 mm/s off, most of all where the measured one is near zero."}, "notes": ["Spin–orbit coupling is left out, which can move the gradients at and beside Au, Sn and Sb. In our tests it moved some heavy elements' by next to nothing, and Bi's in Bi₂Se₃ by over half.", "The remaining notes are on the crystal's structure and ground state.", "Another structure of this formula, one from Alexandria in space group P1, lies 99 meV per atom below the crystal."], "structure": {"cell": {"a": 7.94}, "sites": [["Au", "16e", 0.625, 0.625, 0.625], ["Sn", "4a", 0, 0, 0], ["Sb", "4c", 0.25, 0.25, 0.25]], "relaxed_in": "r²SCAN", "starting_structure": "a calculated one from the Alexandria database"}, "values": {"sites": {"Au": {"isomer_shift_mm_per_s": null, "quadrupole_splitting_mm_per_s": -2.92, "Vzz_1e21_V_per_m2": -27.5, "asymmetry": 0, "Vzz_axis": "along ⟨111⟩"}}}, "ground_state": {"method": "r²SCAN", "program": "dft", "energy_above_hull_meV_per_atom": 148, "magnetic_order": "none"}, "notes_on_the_results": {"notes": ["The parameters are for atoms at rest. Velocities are for the γ ray of 77.3 keV. The splitting has the sign of eQVzz, for the ground level's tabulated quadrupole moment Q of +547 mb (Stone, IAEA, INDC(NDS)-0833, 2021).", "At Au the isomer shift comes out as +0.49 mm/s.", "By Löwdin's projections in the DFT code, Au's d orbitals hold 9.74 electrons, and dxy + dx²−y² − (dxz + dyz)/2 − dz² is +0.02, with z along the axis of Vzz. These counts move charge from anions to cations, so they compare only between sites with like neighbours, and to about 0.03 electron. A positive imbalance makes Vzz more positive, but uneven p orbitals, which aren't counted, often outweigh it.", "The isomer shift is against a source in Pt, from the density at the nucleus by a straight line that is fitted to the measured shifts of 12 sites. It misses those by nearly a fifth of their range, so the shift isn't given as a value."]}, "run_times": {"this_property": ["r²SCAN single point with electric field gradients (6 atoms, 15×15×15 k-mesh): 70 s on 4 vCPUs (Intel Xeon).", "r²SCAN single point with electric field gradients on a coarser k-mesh as a check (6 atoms, 12×12×12 k-mesh): 70 s on 4 vCPUs (Intel Xeon).", "r²SCAN single point (6 atoms, 9×9×9 k-mesh): 22 s on 4 vCPUs (Intel Xeon).", "Together these used 11 vCPU-minutes."]}}